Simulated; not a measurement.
{"formula": "YZnAsO", "space_group": "P4/nmm", "property": "point defect", "of": {"defect": "Al on Zn's site"}, "method": {"name": "HSE06 supercell at one k-point, with the atoms held where r²SCAN left them after a search in PBEsol, and corrected for its size", "program": "VASP 6.6.1, with our DFT code for the band gap and the permittivities, and pydefect 0.10.1 for the correction", "known_error": "Twenty donors' levels were 0.13 eV from measured ones on average, but the eight deeper than 0.1 eV were 0.3 off and the worst 1.2."}, "notes": ["Charges from +1 to −1 were calculated, in a supercell of 64 atoms whose images lie 11.1 Å apart. There, at one mean-value k-point, away from Γ, VASP relaxed eleven defect structures with PBEsol, and then, with r²SCAN, the best at each charge that the defect held. A relaxation stops, often at its first step in the second functional, once it is predicted to gain under 4 meV more in the first or 8 meV in the second, and that gain is counted. One that runs out of steps may have up to 50 meV left. The size correction (after Kumagai and Oba) uses a static permittivity of 18 to 29 by axis.", "Only the nearest neighbours are listed, so longer bonds may be left out.", "The remaining notes are on the crystal's structure and ground state.", "The gap in r²SCAN is typically 20 to 30% too narrow, by our tests."], "caution": "Some of these results are doubtful; see the notes after them.", "values": {"host_band_gap_eV": 1.79, "stable_charges": [1, -1], "further_charges_may_be_stable": true, "transition_levels": [{"charges": "+1/-1", "above_valence_band_eV": 1.72, "below_conduction_band_eV": 0.08}]}, "structure": {"origin_choice": 2, "cell": {"a": 3.938, "c": 8.88}, "sites": [["Y", "2c", 0.25, 0.25, 0.3783], ["Zn", "2a", 0.75, 0.25, 0], ["As", "2c", 0.25, 0.25, 0.8197], ["O", "2b", 0.75, 0.25, 0.5]], "relaxed_in": "r²SCAN", "starting_structure": "a calculated one from the Materials Project"}, "ground_state": {"method": "r²SCAN", "program": "our DFT code", "energy_above_hull_meV_per_atom": 0, "magnetic_order": "none"}, "notes_on_the_results": {"notes": ["VASP then ran HSE06 on two of the defect's structures and on the perfect cell, with the atoms held. Those are the states that were stable in r²SCAN or might become so, and the hybrid hasn't tested any other charge. The valence-band top is the perfect cell's highest level, moved by r²SCAN's step from its k-point to the true top, and the gap of 1.8 eV is HSE06's by our DFT code.", "As the Fermi level rises through the gap, the defect's charge goes from +1 to −1. (+1/−1) lies 1.72 eV above the valence-band top and 0.08 eV below the conduction-band bottom. It takes more than one electron at once, but there the charge 0 lies 0.07 eV higher by a hydrogen-like estimate, so near that a negative U isn't shown.", "Counting from the valence-band top, the study from r²SCAN's energies, in the same gap, has (+1/−1) at 1.69 eV.", "At a charge of +1, it has 4 As at 2.46 Å and 4 Zn at 2.85 Å, where Zn had 4 As at 2.54 Å and 4 Zn at 2.78 Å. At a charge of −1, it has 2 Zn at 2.41 to 2.75 Å and 3 As at 2.54 Å, where Zn had 4 As at 2.54 Å and 4 Zn at 2.78 Å (of which 2 Zn are now 3.03 to 3.10 Å away and 1 As is now 2.99 Å away), and lies 0.4 Å off the site.", "The level (+1/−1) lies so near the conduction-band bottom that the charge −1 may not be stable."]}, "run_times": {"this_property": ["Our DFT code, r²SCAN single point (8 atoms, 64 k-points): 6 s on 4 vCPUs (AMD EPYC).", "Our DFT code, HSE06 single point with band energies (8 atoms, 64 k-points, bands at 1 k-point): 26 s on 16 vCPUs (AMD EPYC).", "Our DFT code, r²SCAN single point with band energies (8 atoms, 128 k-points, bands at 4 k-points): 5 s on 4 vCPUs (AMD EPYC).", "Our DFT code, r²SCAN DFPT Γ-point phonons, permittivity and Born charges with their ground state (8 atoms, 100 k-points, 500-point k-mesh for the density and further k-points of its own for the field's response): 59 s on 16 vCPUs (AMD EPYC).", "pydefect, finite-size charge corrections, 12 runs: 2 to 4 s each on 4 vCPUs, summing to 33 s.", "Its runs, timed or not, include those on the perfect crystal, and the semilocal search for the defect's structures."]}}